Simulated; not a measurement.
{"formula": "Tl3Y2ScTe6", "space_group": "C2/m", "property": "band gap", "method": {"name": "HSE06, without phonons or spin–orbit coupling, but for the values that name the coupling", "program": "dft", "known_error": "In our tests on 27 semiconductors to which it gave under 1 eV, HSE06 missed the measured gap by 0.2 eV on average."}, "notes": ["The change that spin–orbit coupling makes to the gap is from HSE06 made self-consistent with it.", "In our tests on 16 gaps under 4 eV, HSE06 with the coupling was 0.2 eV narrower than measured on average, and it can be 1 eV narrower in an ionic crystal.", "Coordinates of k are in the reciprocal axes of the conventional cell."], "values": {"band_gap_eV": 0.84, "gap_type": "indirect", "valence_top_at": "zone-boundary point k = (0, 0, 0.5)", "conduction_bottom_at": "zone-boundary point k = (0.5, 0.5, −0.5)", "least_direct_gap_eV": 1.4, "least_direct_gap_at": "zone-boundary point k = (0, 0, 0.5)", "band_gap_with_spin_orbit_eV": 0.71, "least_direct_gap_with_spin_orbit_eV": 1.13}, "structure": {"cell": {"a": 7.544, "b": 13.057, "c": 8.451, "beta": 107.3}, "sites": [["Tl", "2a", 0, 0, 0], ["Tl", "4g", 0, 0.3286, 0], ["Y", "4h", 0, 0.166, 0.5], ["Sc", "2d", 0, 0.5, 0.5], ["Te", "4i", 0.2499, 0, 0.7148], ["Te", "8j", 0.2309, 0.3392, 0.7106]], "relaxed_in": "r²SCAN+rVV10", "starting_structure": "a calculated one from the Alexandria database"}, "ground_state": {"method": "r²SCAN+rVV10", "program": "dft", "energy_above_hull_meV_per_atom": 5, "band_gap_eV": 0.56, "band_gap_with_spin_orbit_eV": 0.44, "magnetic_order": "none"}, "run_times": {"this_property": ["HSE06 single point with band energies, 2 runs (12 atoms): 31 s (12 k-points, bands at 3 k-points) and 43 s (36 k-points, bands at 5 k-points) on 16 vCPUs (Intel Xeon).", "HSE06+SOC single point with band energies (12 atoms, 12 k-points, bands at 3 k-points): 1.7 min on 32 vCPUs (Intel Xeon).", "Together these used 75 vCPU-minutes."]}}